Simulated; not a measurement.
{"formula": "Th7Ru3", "space_group": "P6_3mc", "property": "relaxed structure and formation energy", "method": {"name": "r²SCAN", "program": "our DFT code", "known_error": "On alloys and other crystals with few anions or none in our tests, it missed measured formation enthalpies by 0.05 eV per atom and volumes by 1.5% on average. Its competing phases and elements may have used any of our builds. Put on one zero, their energies agreed within 0.13 meV per atom in nine of ten, but about one magnetic run in fifty ended in another state."}, "notes": ["A learned potential took the relaxation's first steps, and DFT finished it. No distortion of lower symmetry was looked for, except any that an order of spins or orbitals brings, so the crystal may be unstable against one.", "The values with spin–orbit coupling rest on a further run, with no atom moved. All the others leave it out. In our tests on ThN and ThTe, the coupling raised the formation energy by 0.01 eV per atom in our DFT code, but by 0.06 and 0.03 in VASP.", "The hull is built from a list of measured and predicted phases of these elements, in the same method. Most of those were relaxed by a learned potential and then loosely by DFT, which in a few left the potential's cell as it was.", "In our tests the cohesive energies of 22 transition metals missed by 0.4 eV per atom on average, and a compound carries its elements' errors in proportion.", "In our tests the cohesive energies of Th to Cm missed by up to 1 eV per atom.", "The states at the Fermi level are averaged over about 0.1 eV.", "A label such as Th1 counts that element's sites, in the structure's order.", "The formation energy is relative to fcc Th and hcp Ru.", "Thorium has no stable isotope, so this crystal is radioactive."], "caution": "Some of these results are doubtful; see the notes after them.", "structure": {"cell": {"a": 9.904, "c": 6.376}, "sites": [["Th", "2b", "1/3", "2/3", 0], ["Th", "6c", 0.1253, 0.8747, 0.2179], ["Th", "6c", 0.4595, 0.5405, 0.5134], ["Ru", "6c", 0.1856, 0.8144, 0.7556]], "relaxed_in": "r²SCAN", "before_relaxation": {"source": "a calculated one from the Materials Project", "space_group": "P6_3mc", "cell": {"a": 9.92, "c": 6.374}, "sites": [["Th", "2b", "1/3", "2/3", 0], ["Th", "6c", 0.1254, 0.8746, 0.2185], ["Th", "6c", 0.4597, 0.5403, 0.5146], ["Ru", "6c", 0.1858, 0.8142, 0.7577]]}}, "values": {"formation_energy_eV_per_atom": -0.42, "energy_above_hull_meV_per_atom": 0, "cohesive_energy_eV_per_atom": 6.47, "band_gap_eV": 0.0, "states_at_fermi_level_per_eV_per_atom": 0.92, "unenhanced_sommerfeld_coefficient_mJ_per_K2_per_mol_of_atoms": 2.16, "density_g_per_cm3": 11.82, "volume_Å3_per_atom": 27.08, "magnetic_order": "none", "formation_energy_with_spin_orbit_eV_per_atom": -0.432, "band_gap_with_spin_orbit_eV": 0.0, "states_at_fermi_level_with_spin_orbit_per_eV_per_atom": 0.88, "dimensions_of_bonding": 3, "is_polar": true, "nearest_neighbours_Å": {"Th–Ru": 2.82}, "neighbours": {"Th1": "3 Ru at 2.98 Å and 12 Th at 3.56 to 3.92 Å", "Th2": "4 Ru (2 at 2.82, 1 at 3.12 and 1 at 3.58 Å) and 11 Th at 3.64 to 3.84 Å", "Th3": "4 Ru (2 at 2.83 and 2 at 3.57 Å, the nearest two 102° apart) and 11 Th at 3.48 to 3.92 Å", "Ru": "9 Th (6 at 2.82 to 3.12 and 3 at 3.57 to 3.58 Å)"}, "lowest_mixture_of_other_formulas": [{"formula": "Th2Ru", "space_group": "C2/m", "share_of_atoms": 0.6, "formation_energy_eV_per_atom": -0.404, "structure_is_from": "Alexandria"}, {"formula": "Th3Ru", "space_group": "Cmcm", "share_of_atoms": 0.4, "formation_energy_eV_per_atom": -0.326, "structure_is_from": "Alexandria"}], "energy_above_that_mixture_meV_per_atom": -47}, "measured": ["Measured: formation enthalpy -505.4 kJ/mol (hexagonal, 298 K)."], "notes_on_the_results": {"notes": ["Learned potentials relaxed some other structures of this formula and put them higher, and DFT didn't calculate them, so one may still be lower. The nearest is in space group Pnma, and is estimated to lie about 50 meV per atom higher.", "The relaxed crystal is itself among the listed phases, one from the Materials Project, and the Materials Project or the COD lists a sample in its space group.", "No lower state came from starting with parallel or opposed spins."]}, "run_times": {"relaxation_and_ground_state": ["Our DFT code, r²SCAN single point, 2 runs (20 atoms): 37 s (96 k-points, light settings) and 84 s (36 k-points, spin-polarised) on 4 vCPUs (AMD EPYC).", "Our DFT code, r²SCAN single point, 10 runs (20 atoms): from 26 s (200 k-points) to 55 s (96 k-points, spin-polarised, light settings) on 16 vCPUs (AMD EPYC), summing to 5.3 min.", "Our DFT code, r²SCAN relaxation (20 atoms, 96 k-points, 5 steps): 41 s on 16 vCPUs (AMD EPYC).", "Our DFT code, r²SCAN single point with band energies (20 atoms, 96 k-points, bands at 72 k-points): 47 s on 16 vCPUs (AMD EPYC).", "Our DFT code, r²SCAN single point with density of states (20 atoms, 45 k-points, 360-point k-mesh for the density of states): 31 s on 16 vCPUs (AMD EPYC).", "Our DFT code, r²SCAN+SOC single point with density of states (20 atoms, 45 k-points, 360-point k-mesh for the density of states): 2.0 min on 16 vCPUs (AMD EPYC).", "Together these used 2.6 vCPU-hours."]}}